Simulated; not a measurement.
{"formula": "K3Pr2YS6", "space_group": "C2/m", "property": "orbital make-up of the electronic states", "method": {"name": "r²SCAN+rVV10, with Löwdin's projections of the states", "program": "our DFT code", "known_error": "In our tests on 61 crystals, our DFT code and VASP agreed within 0.05 eV on a centre and 1 point on a share nine times in ten, but another choice of orbitals often changes a share by 10 to 60% of itself, and typically moves a centre by 0.1 eV, or by 0.3 for an early metal's d and 0.7 for a metal's p."}, "notes": ["Our DFT code projects the states on free atoms' orbitals, made orthogonal by Löwdin's method, and our own script averages over energy, so counts and shares are approximate.", "A shell's centre is the mean energy of the middle 80% of its filled states, over all its element's atoms, and its marks are the means around their 10% and 90% points. Its count includes its share of the bonds, so a formally empty shell has one too.", "Energies are from the valence-band top, and states are counted down to −17 eV. A shell may have gaps between its marks, so its centre is a mean and needn't be a level. Weight in a distant band can pull a mark far out, and the centre too.", "The shares of the highest filled and the lowest empty state are means over any states that are degenerate with them. Those within 0.3 eV can differ, since a flatter band nearby can outweigh that state.", "The rest of the states lies in shells that aren't named, such as most elements' outer s, or in no orbital, as between the atoms. Most metals' empty p shells aren't projected on, so their neighbours' counts and shares take in part of that weight.", "The d shells of Pr and Y are wide enough to take in part of the neighbours' states, so their weight in the filled states can be too high.", "The remaining notes are on the crystal's structure and ground state.", "Pr is calculated as trivalent, with its 4f electrons held in the core, so their moment and levels are left out. Its PAW file is pslibrary's, regenerated with an added f projector that was set by agreement with VASP.", "The gap in r²SCAN+rVV10 is usually too narrow, but the 4f levels that are left out, above all Pr's and Tb's, can really lie inside a wide gap, and make the real one narrower still."], "structure": {"cell": {"a": 7.183, "b": 12.442, "c": 7.67, "beta": 108.21}, "sites": [["K", "2a", 0, 0, 0], ["K", "4g", 0, 0.3321, 0], ["Pr", "4h", 0, 0.1665, 0.5], ["Y", "2d", 0, 0.5, 0.5], ["S", "4i", 0.247, 0, 0.7097], ["S", "8j", 0.2315, 0.3384, 0.7097]], "relaxed_in": "r²SCAN+rVV10", "starting_structure": "a calculated one from the Alexandria database"}, "values": {"filled_shells": {"K 3p": {"electrons_per_atom": 6.0, "centre_eV": -12.59, "lower_mark_eV": -12.7, "upper_mark_eV": -12.3}, "Pr 5d": {"electrons_per_atom": 1.8, "centre_eV": null, "lower_mark_eV": null, "upper_mark_eV": -1.0}, "Y 4d": {"electrons_per_atom": 1.7, "centre_eV": null, "lower_mark_eV": null, "upper_mark_eV": -1.0}, "S 3p": {"electrons_per_atom": 4.9, "centre_eV": -1.26, "lower_mark_eV": -2.2, "upper_mark_eV": -0.4}}, "shares_within_0.3_eV_of_the_valence_band_top_percent": {"S 3p": 96, "Pr 5d": 1, "the rest": 3}, "shares_within_0.3_eV_of_the_conduction_band_bottom_percent": {"Pr 5d": 57, "Y 4d": 19, "S 3p": 9, "the rest": 15}, "shares_of_the_highest_filled_state_percent": {"S 3p": 98, "the rest": 2}, "shares_of_the_lowest_empty_state_percent": {"Pr 5d": 56, "Y 4d": 20, "S 3p": 7, "the rest": 16}}, "ground_state": {"method": "r²SCAN+rVV10", "program": "our DFT code", "energy_above_hull_meV_per_atom": 5, "magnetic_order_without_4f_moments": "none"}, "notes_on_the_results": {"notes": ["Part of Pr 5d lies far down, among the s bands, which pull its lower mark down to −10.4 eV, and can pull its centre too, which comes out at −2.50 eV, so neither is given as a value.", "Part of Y 4d lies far down, among the s bands, which pull its lower mark down to −10.8 eV, and can pull its centre too, which comes out at −2.52 eV, so neither is given as a value.", "The highest energy at which K 3p holds most of the states is −12.44 eV, and the next band begins 0.90 eV above that."]}, "run_times": {"this_property": ["Our DFT code, r²SCAN+rVV10 single point with density of states (12 atoms, 100 k-points, 800-point k-mesh for the density of states): 50 s on 16 vCPUs (Intel Xeon)."]}}